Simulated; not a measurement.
{"formula": "Nb3VS6", "space_group": "P6_322", "property": "surface energy and work function", "of": {"face": "(0 0 0 1)", "termination": "half a plane of V, with 3 S at 1.49 Å beneath it as cut"}, "method": {"name": "r²SCAN on a slab", "program": "dft", "known_error": "In our r²SCAN tests on four faces of Fe and Ni, work functions were 0.25 to 1.0 eV too low, and Fe's mean surface energy matched measurement; other magnets' are untested."}, "notes": ["Those differ slightly, which adds to the error of any difference between the runs, and can by itself fail a check.", "The slab was started in the crystal's magnetic order, and no other was tried at the face.", "The surface stress is rough: in our test on one face of a metal, it went from 0.8 to 1.9 N/m with the mesh and the thickness.", "The moments are sizes, for each element's outermost atoms, however deep those lie. Each is within a sphere whose radius is about 0.4 of its atom's shortest bond, so a change in that bond at the face changes the value by that alone.", "The cut leaves half of one plane on each side, and a face that ends in a whole plane can have very different values.", "The cut breaks 10.3 V–S (2.43 Å) and 3.4 Nb–V (3.08 Å) bonds per nm², for the two new faces together.", "The slab is bare and stoichiometric. A learned potential (PET-OMat) chose its cut and starting positions, from which r²SCAN relaxed it. A reconstruction may have been missed, and no other thickness was tried.", "The remaining notes are on the crystal's structure and ground state.", "r²SCAN can give a metal moments that are too large, or that the real one lacks, and can choose the wrong order."], "caution": "The crystal's structure or ground state is in some doubt; see the notes after the results.", "structure": {"cell": {"a": 5.8, "c": 12.218}, "sites": [["Nb", "2a", 0, 0, 0], ["Nb", "4f", "1/3", "2/3", 0.5024], ["V", "2c", "1/3", "2/3", 0.25], ["S", "12i", 0.0032, 0.3346, 0.372]], "relaxed_in": "r²SCAN", "starting_structure": "a calculated one from the Materials Project", "slab": {"atoms": 40, "thickness_A": 12.2, "surface_cell": {"a": 5.8, "b": 10.05, "gamma": 90.0}}}, "values": {"surface_energy_J_per_m2": 0.96, "work_function_eV": 3.89, "tensile_surface_stress_averaged_over_directions_N_per_m": -0.1, "outer_atoms_move_out_from_slab_middle_A": {"V": -0.17}, "moment_within_spheres_of_topmost_atoms_μB": {"V": 2.26}, "their_moment_within_spheres_in_the_crystal_μB": {"V": 1.8}}, "ground_state": {"method": "r²SCAN", "program": "dft", "energy_above_hull_meV_per_atom": 0, "magnetic_order": "antiferromagnetic", "kind_of_order_is_decided_in_this_method": false}, "notes_on_the_results": {"notes": ["Another cut of this face gives 1.12 J/m², as the mean of its two sides.", "The remaining notes are on the crystal's structure and ground state.", "The magnetic order is undecided, since the lowest states are too close to rank with confidence.", "The ground state's bands, in r²SCAN, touch or overlap only slightly, and that functional can close a real gap."]}, "run_times": {"this_property": ["The learned potential PET-OMat, first guess at the structure, which DFT may not use (20 atoms): 11 s on 4 vCPUs (AMD EPYC).", "The learned potential PET-OMat, screening and relaxations of candidate slabs, 4 runs: from 44 s (at most 96 atoms, 1 face) to 2.9 min (at most 96 atoms, 8 faces) on 16 vCPUs, summing to 8.0 min.", "r²SCAN relaxation in a fixed cell, 6 runs (spin-polarised, cell with vacuum): from 36 s (20 atoms, 49 k-points, 4 steps) to 8.0 min (60 atoms, 21 k-points, 7 steps) on 16 vCPUs (AMD EPYC), summing to 27 min.", "r²SCAN single point, 9 runs (spin-polarised): from 40 s (20 atoms, 100 k-points, cell with vacuum) to 8.8 min (60 atoms, 40 k-points, cell with vacuum) on 16 vCPUs (AMD EPYC), summing to 34 min.", "r²SCAN single point (60 atoms, 50 k-points, spin-polarised, cell with vacuum): 62 min on 16 vCPUs (AMD EPYC).", "Together these used 35 vCPU-hours.", "These runs were for 6 cuts of its faces together."]}}